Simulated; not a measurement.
{"formula": "Sc3Mg3Pt2Au", "space_group": "P-62m", "property": "optical response and colour of a metal", "method": {"name": "r²SCAN", "program": "dft", "known_error": "In our tests on 21 metals, its reflectance near 633 nm missed the measured one by 4 percentage points in the median, but by 19 to 28 in copper, TiN and AuAl₂, and in an earlier test by 38 in VN."}, "notes": ["The spectrum is that of independent particles, without local fields or spin–orbit coupling. The free electrons' damping isn't calculated, but taken as 0.1 eV. The transitions between bands are smeared by 0.1 eV, and their lifetimes, which would smooth peaks and dips, are left out.", "A reflectance is a flat surface's at normal incidence, and the colour is that of its mirror reflection in daylight. They and ε are means over polarisations. The film is free-standing and has that mean ε, and the sunlight is AM1.5G. The sphere is far smaller than the wavelength, and a value for a range is a mean over photon energy.", "The lowest plasmon is taken as the first energy at which ε₁ rises through zero with an ε₂ under 2, or under 5 if that zero is sharp. The strongest peak of energy loss can lie far higher."], "structure": {"cell": {"a": 7.169, "c": 3.891}, "sites": [["Sc", "3f", 0.4143, 0, 0], ["Mg", "3g", 0.7432, 0, 0.5], ["Pt", "2d", "1/3", "2/3", 0.5], ["Au", "1a", 0, 0, 0]], "relaxed_in": "r²SCAN", "starting_structure": "a calculated one from the Open Quantum Materials Database"}, "values": {"unscreened_plasma_energy_of_free_electrons_eV": 3.53, "least_unscreened_plasma_energy_over_polarisations_eV": 2.69, "polarisation_of_plasmon_and_onset": "along c", "lowest_plasmon_eV": 5.13, "interband_onset_eV": null, "reflectance_percent": {"450 nm": 55, "550 nm": 63, "633 nm": 65, "650 nm": 64}, "permittivity_at_633_nm": {"ε1": -10, "ε2": 22}, "interband_ε2": {"0.5 eV": 92, "0.75 eV": 58, "1 eV": 35, "1.25 eV": 25, "1.5 eV": 21, "2 eV": 20, "3 eV": 8.4, "5 eV": 5.1}, "plasmonic_quality_−ε1/ε2_at_633_nm": 0.48, "colour_CIELAB": {"L*": 83, "a*": 0, "b*": 8, "C*": 8}, "sunlight_absorbed_by_an_opaque_piece_percent": 36, "daylight_through_a_10_nm_film_percent": 28, "width_of_hyperbolic_range_eV": 0.0, "absorption_of_a_small_sphere_in_water_um2_per_um3": {"400 to 700 nm": 22, "700 to 1350 nm": 5.6}, "mean_interband_ε2_from_800_to_2500_nm": 42}, "ground_state": {"method": "r²SCAN", "program": "dft", "energy_above_hull_meV_per_atom": 28, "magnetic_order": "none"}, "notes_on_the_results": {"notes": ["The free electrons' plasma energy is 3.53 eV (2.7 across c and 4.8 along c). The plasmon is given for light polarised along c, where the crystal conducts best. That polarisation's ε₁ first rises through zero at 3.42 eV, but with an ε₂ of 8.4 that is too damped to count as a plasmon. The lowest zero that is sharp, or has little loss, is the plasmon at 5.13 eV. By axis, the lowest plasmons are: none under 8 eV (a zero at 5.28 eV is too damped) across c and 5.13 eV (a zero at 3.42 eV is too damped) along c.", "Up to 8 eV, the mean ε₂ of the transitions between bands has a local peak of 7.2 at 5.6 eV. For light polarised along c, the ε₂ of the transitions between bands is already over 1 at 0.3 eV, the lowest energy that is looked at, so no onset is given. A clear window, in which it stays under 1 just above the plasmon, is looked for only where the plasmon lies under 5 eV.", "At 633 nm, depending on the polarisation, it reflects 68% across c and 59% along c, a contrast of 9 points.", "The absorption of a small sphere of it in water has no strong, clear peak between 0.5 and 5 eV, but rises to 88 μm² per μm³ by 5 eV. The sphere's plasmon needs ε₁ near −3.5 and a small ε₂.", "From 3.43 eV to 3.65 eV, ε₁ is negative for one polarisation and positive for another, and that is the widest of several such stretches. But to count as hyperbolic it has to be larger in size than ε₂ in both, and no such range is 0.05 eV wide. Within that stretch it comes nearest at 3.56 eV, where ε is −1.1 + 9.0i across c and 1.3 + 10i along c."]}, "run_times": {"this_property": ["r²SCAN single point with independent-particle optics (9 atoms, 396 k-points, 138 bands, k·p interpolation between the k-points): 78 s on 4 vCPUs (AMD EPYC)."]}}